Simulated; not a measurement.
{"formula": "YbS", "space_group": "Fm-3m", "property": "relaxed structure and ground state", "method": {"name": "PBE", "program": "VASP 6.6.1", "in_general": "The crystal is relaxed with density functional theory in VASP, a plane-wave PAW code, using PBE, a GGA functional, with spin. DFT starts from a learned potential's guess (PET-MAD or PET-OMat) where that lies near the starting structure, and from the starting structure too where the guess goes far. A few collinear magnetic orders are tried wherever a moment survives, and the relaxation keeps the starting symmetry unless such an order lowers it. All this is at 0 K, for perfectly ordered crystals, without zero-point energy, spin–orbit coupling, a Hubbard U or long-range dispersion forces. VASP gives the energies, forces and stresses, and our own optimiser moves the atoms and the cell, with the stress corrected for the finite cutoff."}, "caution": "Some of these results are doubtful; see the notes after them.", "values": {"volume_Å3_per_atom": 21.69, "density_g_per_cm3": 7.85, "formation_energy_eV_per_atom": -2.113, "band_gap_eV": 0.0, "magnetic_order": "none"}, "structure": {"cell": {"a": 5.577}, "sites": [["Yb", "4a", 0, 0, 0], ["S", "4b", 0.5, 0.5, 0.5]], "relaxed_in": "PBE", "starting_structure": "a measured one from the Crystallography Open Database", "before_relaxation": {"space_group": "Fm-3m", "cell": {"a": 5.677}, "sites": [["Yb", "4a", 0, 0, 0], ["S", "4b", 0.5, 0.5, 0.5]]}}, "measured": ["Measured at an unlisted temperature: a = 5.677 Å (Valence Instab. Relat. Narrow-Band Phenom., Proc. Int. Conf., page 61, 1977; COD 1538573). The relaxed volume is 5.2% smaller."], "notes_on_the_results": {"notes": ["Relaxed YbS: space group Fm-3m, 2 atoms in the primitive cell, 21.69 Å³ per atom, 7.85 g/cm³", "Neighbours: Yb has 6 S at 2.79 Å [YbS₆ octahedron]. S has 6 Yb at 2.79 Å. The shortest Yb–Yb distance is 3.94 Å.", "Formation energy: −2.113 eV per atom, from fcc Yb (space group Fm-3m) and orthorhombic S₈ (space group Fddd).", "Magnetism: no moments. No lower state came from starting with parallel spins.", "Band gap (PBE): none, as the valence and conduction bands overlap, by at least 0.14 eV. The density of states at the Fermi level, averaged over about 0.1 eV, is 0.58 per eV per atom. But PBE puts ytterbium's filled 4f states too high, which often closes a gap. The electrons here nearly fill whole bands, so the real crystal may well be a semiconductor."], "on_the_method": {"caveats": ["The density of states at the Fermi level, averaged over about 0.1 eV, is 0.58 per eV per atom. But PBE puts ytterbium's filled 4f states too high, which often closes a gap."]}}, "run_times": {"this_calculation": ["VASP, PBE single point, 3 runs (2 atoms, light settings): from 9 s (1,024 k-points) to 14 s (1,024 k-points, spin-polarised) on 16 vCPUs, summing to 33 s.", "The learned potential PET-OMat, finite-difference Hessian to precondition DFT's relaxation, 2 runs (2 atoms): 8 to 9 s each on 4 vCPUs (AMD EPYC).", "VASP, PBE relaxation, 2 runs (2 atoms): 24 s (14×14×14 k-mesh, 2 steps) and 33 s (1,024 k-points, 3 steps) on 16 vCPUs.", "VASP, PBE single point with band energies (2 atoms, 1,024 k-points, bands at 96 k-points): 16 s on 16 vCPUs (AMD EPYC).", "Together these used 29 vCPU-minutes."]}}